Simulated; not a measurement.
{"formula": "CoIrPt", "space_group": "I4mm", "property": "plasma frequency and Fermi velocity", "method": {"name": "r²SCAN", "program": "The DFT code and BoltzTraP2 26.3.1", "known_error": "In our tests on 28 metals, its plasma frequencies missed the measured ones by 13% in the median and were mostly too high, most of all in the magnets Fe and FeSn, at 1.7 and 2.6 times the measured."}, "notes": ["BoltzTraP2 interpolated the bands from 598 irreducible k-points. The sums over the Fermi surface are at 300 K, without spin–orbit coupling. The plasma frequency is Drude's, unscreened. All electrons are taken to have one mean free path λ, which isn't calculated. Correlations that make electrons heavier are left out.", "These are the figures of the magnetic order that is given, and can change much with that order.", "The remaining notes are on the crystal's structure and ground state.", "r²SCAN puts the magnetic metals Cr, Fe and Co too low in energy beside many of their compounds, so one that has been made can seem unstable, most of all where that element is among its competing phases.", "r²SCAN can give a metal moments that are too large, or that the real one lacks, and can choose the wrong order."], "values": {"plasma_frequency_eV": 6.07, "rms_fermi_velocity_1e5_m_per_s": 4.1, "resistivity_times_mean_free_path_1e-16_ohm_m2": 6.29, "lowest_plasma_frequency_eV": 3.54, "highest_plasma_frequency_eV": 7.0, "resistivity_times_mean_free_path_along_best_axis_1e-16_ohm_m2": 4.81, "resistivity_times_mean_free_path_along_worst_axis_1e-16_ohm_m2": 16.2}, "structure": {"cell": {"a": 2.699, "c": 11.178}, "sites": [["Co", "2a", 0, 0, 0], ["Ir", "2a", 0, 0, 0.3465], ["Pt", "2a", 0, 0, 0.665]], "relaxed_in": "r²SCAN", "starting_structure": "a calculated one from the Alexandria database"}, "ground_state": {"method": "r²SCAN", "program": "dft", "energy_above_hull_meV_per_atom": 103, "magnetic_order": "antiferromagnetic"}, "notes_on_the_results": {"notes": ["The plasma frequency is 7.00 eV in the ab plane and 3.54 along c, with a root mean square of 6.07. On their own k-mesh, these sums have 1.14 states per eV and atom at the Fermi level.", "The resistivity times λ is 4.81 × 10⁻¹⁶ Ω m² in the ab plane and 16.2 along c, with a harmonic mean of 6.29."]}, "run_times": {"this_property": ["r²SCAN single point with band energies, 5 runs (6 atoms, 2,700 k-points, spin-polarised): from 22 s (bands at 598 k-points) to 33 s (bands at 320 k-points) on 16 vCPUs, summing to 2.4 min.", "BoltzTraP2, band interpolation and Boltzmann transport, 3 runs (6 atoms, 24 bands): from 14 s (98 irreducible k-points) to 17 s (598 irreducible k-points) on 4 vCPUs (Intel Xeon), summing to 48 s.", "Together these used 42 vCPU-minutes."]}}